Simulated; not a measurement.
{"formula": "Nb2Se3S", "space_group": "P-6m2", "property": "band gap", "method": {"name": "HSE06, without phonons or spin–orbit coupling", "program": "dft", "known_error": "In our tests HSE06 left no gap in two magnets that are measured to have one of about 1 eV or more."}, "notes": ["The calculation keeps the crystal's symmetry, so it could miss a gap that needs orbitals or charges to order, or atoms to pair.", "Spin–orbit coupling, which is left out, can open a gap in a partly filled 4d or 5d shell.", "An atomic sphere holds only a third to three quarters of a 4d or 5d ion's spin.", "The remaining notes are on the crystal's structure and ground state.", "r²SCAN+rVV10 can give a metal moments that are too large, or that the real one lacks, and can choose the wrong order."], "caution": "The crystal's structure or ground state is in some doubt; see the notes after the results.", "structure": {"cell": {"a": 3.438, "c": 25.653}, "sites": [["Nb", "1a", 0, 0, 0], ["Nb", "1b", 0, 0, 0.5], ["Nb", "2h", "1/3", "2/3", 0.2456], ["Se", "2g", 0, 0, 0.1802], ["Se", "2g", 0, 0, 0.3111], ["Se", "2h", "1/3", "2/3", 0.4345], ["S", "2h", "1/3", "2/3", 0.0597]], "relaxed_in": "r²SCAN+rVV10", "starting_structure": "a calculated one from the Alexandria database"}, "values": {"band_gap_eV": 0.0, "sizes_of_the_largest_moments_within_atomic_spheres_μB": {"Nb": 0.59}}, "ground_state": {"method": "r²SCAN+rVV10", "program": "dft", "energy_above_hull_meV_per_atom": 14, "band_gap_eV": 0.0, "magnetic_order": "ferromagnetic", "kind_of_order_is_decided_in_this_method": false}, "notes_on_the_results": {"notes": ["It isn't counted as a half-metal in HSE06: the minority spin has a gap of 0.53 eV, but the Fermi level lies at or beyond its upper edge.", "The remaining notes are on the crystal's structure and ground state.", "The crystal's relaxation began in space group P3m1 with 12 atoms in the primitive cell, and ended within 0.03 Å of the higher symmetry of space group P-6m2.", "Another structure of this formula, one from OQMD in space group P3m1, lies 7 meV per atom below the crystal.", "The magnetic order is undecided, since the lowest states are too close to rank with confidence."]}, "run_times": {"this_property": ["HSE06 single point with band energies (12 atoms, 144 k-points, bands at 7 k-points, spin-polarised): 2.8 min on 16 vCPUs (AMD EPYC).", "HSE06 single point with band energies (12 atoms, 144 k-points, bands at 7 k-points, spin-polarised): 1.9 min on 32 vCPUs (AMD EPYC).", "PBEsol+U single point, 4 runs (12 atoms, 25 k-points, spin-polarised): 14 to 28 s each on 4 vCPUs (Intel Xeon), summing to 83 s.", "PBEsol+U search for the lowest filling of the orbitals (12 atoms, 25 k-points, spin-polarised, light settings): 95 s on 4 vCPUs (Intel Xeon).", "Together these used 2.0 vCPU-hours."]}}